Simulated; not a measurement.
{"series": "on amorphous InGaZnO₄ with 6.9 OH per nm²: HY replaces a surface OH with Y, releasing H₂O", "what_changes": "the molecule HY", "about": "These values are gathered from the members' own records, and the series may have further members that aren't given here. A pair of members is compared in the methods that have both. The methods disagree on it if two put it in opposite orders, each by more than any stated margin, and it's otherwise too close to tell if one is within that margin. Signs are counted likewise. A percentage is null where the mean size is within the margin. Agreement between methods doesn't show that they're right.", "quantities": [{"quantity": "the barrier from the lowest earlier minimum on the surface to the saddle, in eV", "methods_and_checks": ["Plane-wave PAW DFT on slabs in VASP 6.6.1, with no zero-point terms. A learned potential proposed the structures, r²SCAN+rVV10 converged them, and any other method is a single point on those. This sort of step hasn't been checked against measurements. Where 17 of our saddles' energies from the gas were set against experiments, mostly for small molecules on silicon and metals, r²SCAN+rVV10 was off by 0.38 eV on average (70% of their mean size), and too low in 16. On the same structures the error was 0.30 eV (55%) in rev-vdW-DF2, 0.28 eV (51%) in RPBE. These checks, and any counts of repeated searches, are from calculations in our DFT code, another code. On our DFT code's structures for 81 cases, VASP's barriers and energies differed from that code's by a mean 0.016 eV in r²SCAN+rVV10 (1.4% of their mean size), by 0.009 eV or less in HSE06-D3(BJ) and RPBE (under 1%), and by 0.031 eV in rev-vdW-DF2 (3%). In the 38 quickest of 64 cases that were repeated whole, r²SCAN+rVV10's values differed by a median 0.013 eV (1%). But three of those searches ended with another path or site, and had values up to fourfold, or 1.5 eV, apart. RPBE has no dispersion term, so can put a state that dispersion binds, as it does a large adsorbed molecule, far too high. The methods' agreement is therefore also counted without it."], "members": [{"member": "AcOH", "note": "Its own record lists a doubt. It lies at whichever site of one amorphous patch its own search chose, so a difference from another member can be that of their sites.", "r²SCAN+rVV10": 0.02, "HSE06-D3(BJ)": 0.03, "rev-vdW-DF2": 0.01, "RPBE": 0.06}, {"member": "EtOH", "note": "Its own record lists a doubt. It counts from the gas bound at another site. It lies at whichever site of one amorphous patch its own search chose, so a difference from another member can be that of their sites.", "r²SCAN+rVV10": 0.7, "HSE06-D3(BJ)": 0.75, "rev-vdW-DF2": 0.59, "RPBE": 0.45}, {"member": "EtSH", "note": "It lies at whichever site of one amorphous patch its own search chose, so a difference from another member can be that of their sites.", "r²SCAN+rVV10": 0.22, "HSE06-D3(BJ)": 0.29, "rev-vdW-DF2": 0.26, "RPBE": 0.46}, {"member": "HCOOH", "note": "A path with no barrier was found."}, {"member": "H₂O₂", "note": "Its own record lists a doubt. It lies at whichever site of one amorphous patch its own search chose, so a difference from another member can be that of their sites.", "r²SCAN+rVV10": 0.66, "HSE06-D3(BJ)": 0.75, "rev-vdW-DF2": 0.58, "RPBE": 0.47}, {"member": "H₂S", "note": "Only a later part of the step has a saddle."}, {"member": "MeOH", "note": "Its own record lists a doubt. It counts from the gas bound at another site. It lies at whichever site of one amorphous patch its own search chose, so a difference from another member can be that of their sites.", "r²SCAN+rVV10": 0.64, "HSE06-D3(BJ)": 0.77, "rev-vdW-DF2": 0.66, "RPBE": 0.87}, {"member": "NH₃", "note": "Its own record lists a doubt. It counts from the gas bound at another site. It lies at whichever site of one amorphous patch its own search chose, so a difference from another member can be that of their sites.", "r²SCAN+rVV10": 0.76, "HSE06-D3(BJ)": 0.83, "rev-vdW-DF2": 0.77, "RPBE": 0.98}, {"member": "N₂H₄", "note": "Its own record lists a doubt. It counts from the gas bound at another site. It lies at whichever site of one amorphous patch its own search chose, so a difference from another member can be that of their sites.", "r²SCAN+rVV10": 1.06, "HSE06-D3(BJ)": 1.13, "rev-vdW-DF2": 0.94, "RPBE": 0.87}, {"member": "aniline", "note": "Its own record lists a doubt. It counts from the gas bound at another site. Its largest rise ends at a product far above its lowest. It lies at whichever site of one amorphous patch its own search chose, so a difference from another member can be that of their sites.", "r²SCAN+rVV10": 0.74, "HSE06-D3(BJ)": 0.68, "rev-vdW-DF2": 0.57, "RPBE": 0.67}], "agreement": {"margin": 0.03, "all methods but RPBE": {"on_each_member's_sign": {"agree": 7, "disagree": 0, "too_close_to_tell": 1}, "on_each_pair's_order": {"agree": 21, "disagree": 4, "too_close_to_tell": 3}}, "all methods": {"on_each_member's_sign": {"agree": 7, "disagree": 0, "too_close_to_tell": 1}, "on_each_pair's_order": {"agree": 17, "disagree": 5, "too_close_to_tell": 6}}, "HSE06-D3(BJ) against r²SCAN+rVV10": {"on_each_member's_sign": {"agree": 7, "disagree": 0, "too_close_to_tell": 1}, "on_each_pair's_order": {"agree": 21, "disagree": 3, "too_close_to_tell": 4}, "mean_difference": 0.0537, "mean_absolute_difference_as_percent_of_the_mean_size": 11.5, "mean_absolute_difference_in_changes_between_members_as_percent_of_their_mean_size": 17.3}, "rev-vdW-DF2 against r²SCAN+rVV10": {"on_each_member's_sign": {"agree": 7, "disagree": 0, "too_close_to_tell": 1}, "on_each_pair's_order": {"agree": 21, "disagree": 2, "too_close_to_tell": 5}, "mean_difference": -0.0525, "mean_absolute_difference_as_percent_of_the_mean_size": 11.7, "mean_absolute_difference_in_changes_between_members_as_percent_of_their_mean_size": 25.2}, "RPBE against r²SCAN+rVV10": {"on_each_member's_sign": {"agree": 7, "disagree": 0, "too_close_to_tell": 1}, "on_each_pair's_order": {"agree": 19, "disagree": 3, "too_close_to_tell": 6}, "mean_difference": 0.00375, "mean_absolute_difference_as_percent_of_the_mean_size": 29.8, "mean_absolute_difference_in_changes_between_members_as_percent_of_their_mean_size": 66.6}}}, {"quantity": "the largest rise on the whole way from the reactants to the products, any desorption included, in eV", "methods_and_checks": ["Plane-wave PAW DFT on slabs in VASP 6.6.1, with no zero-point terms. A learned potential proposed the structures, r²SCAN+rVV10 converged them, and any other method is a single point on those. This sort of step hasn't been checked against measurements. Where 17 of our saddles' energies from the gas were set against experiments, mostly for small molecules on silicon and metals, r²SCAN+rVV10 was off by 0.38 eV on average (70% of their mean size), and too low in 16. On the same structures the error was 0.30 eV (55%) in rev-vdW-DF2, 0.28 eV (51%) in RPBE. These checks, and any counts of repeated searches, are from calculations in our DFT code, another code. On our DFT code's structures for 81 cases, VASP's barriers and energies differed from that code's by a mean 0.016 eV in r²SCAN+rVV10 (1.4% of their mean size), by 0.009 eV or less in HSE06-D3(BJ) and RPBE (under 1%), and by 0.031 eV in rev-vdW-DF2 (3%). In the 38 quickest of 64 cases that were repeated whole, r²SCAN+rVV10's values differed by a median 0.013 eV (1%). But three of those searches ended with another path or site, and had values up to fourfold, or 1.5 eV, apart. RPBE has no dispersion term, so can put a state that dispersion binds, as it does a large adsorbed molecule, far too high. The methods' agreement is therefore also counted without it."], "members": [{"member": "AcOH", "note": "Its own record lists a doubt. It lies at whichever site of one amorphous patch its own search chose, so a difference from another member can be that of their sites.", "r²SCAN+rVV10": 0.85, "HSE06-D3(BJ)": 0.69, "rev-vdW-DF2": 0.66, "RPBE": 0.06}, {"member": "EtOH", "note": "Its own record lists a doubt. It counts from the gas bound at another site. It lies at whichever site of one amorphous patch its own search chose, so a difference from another member can be that of their sites.", "r²SCAN+rVV10": 1.19, "HSE06-D3(BJ)": 1.1, "rev-vdW-DF2": 0.92, "RPBE": 0.74}, {"member": "EtSH", "note": "Its value was withheld."}, {"member": "HCOOH", "note": "A path with no barrier was found. The rise from the adsorbed complex is unknown."}, {"member": "H₂O₂", "note": "Its own record lists a doubt. It lies at whichever site of one amorphous patch its own search chose, so a difference from another member can be that of their sites.", "r²SCAN+rVV10": 1.38, "HSE06-D3(BJ)": 1.13, "rev-vdW-DF2": 1.09, "RPBE": 0.47}, {"member": "H₂S", "note": "Only a later part of the step has a saddle."}, {"member": "MeOH", "note": "Its own record lists a doubt. It counts from the gas bound at another site. It lies at whichever site of one amorphous patch its own search chose, so a difference from another member can be that of their sites.", "r²SCAN+rVV10": 1.08, "HSE06-D3(BJ)": 0.92, "rev-vdW-DF2": 0.96, "RPBE": 0.87}, {"member": "NH₃", "note": "Its own record lists a doubt. It counts from the gas bound at another site. It lies at whichever site of one amorphous patch its own search chose, so a difference from another member can be that of their sites.", "r²SCAN+rVV10": 1.36, "HSE06-D3(BJ)": 1.2, "rev-vdW-DF2": 1.2, "RPBE": 0.98}, {"member": "N₂H₄", "note": "Its own record lists a doubt. It counts from the gas bound at another site. It lies at whichever site of one amorphous patch its own search chose, so a difference from another member can be that of their sites.", "r²SCAN+rVV10": 1.24, "HSE06-D3(BJ)": 1.13, "rev-vdW-DF2": 1.02, "RPBE": 0.87}, {"member": "aniline", "note": "Its own record lists a doubt. It counts from the gas bound at another site. Its largest rise ends at a product far above its lowest. It lies at whichever site of one amorphous patch its own search chose, so a difference from another member can be that of their sites.", "r²SCAN+rVV10": 1.54, "HSE06-D3(BJ)": 1.33, "rev-vdW-DF2": 1.37, "RPBE": 1.1}], "agreement": {"margin": 0.03, "all methods but RPBE": {"on_each_member's_sign": {"agree": 7, "disagree": 0}, "on_each_pair's_order": {"agree": 16, "disagree": 1, "too_close_to_tell": 4}}, "all methods": {"on_each_member's_sign": {"agree": 7, "disagree": 0}, "on_each_pair's_order": {"agree": 14, "disagree": 4, "too_close_to_tell": 3}}, "HSE06-D3(BJ) against r²SCAN+rVV10": {"on_each_member's_sign": {"agree": 7, "disagree": 0}, "on_each_pair's_order": {"agree": 17, "disagree": 0, "too_close_to_tell": 4}, "mean_difference": -0.163, "mean_absolute_difference_as_percent_of_the_mean_size": 13.2, "mean_absolute_difference_in_changes_between_members_as_percent_of_their_mean_size": 23.9}, "rev-vdW-DF2 against r²SCAN+rVV10": {"on_each_member's_sign": {"agree": 7, "disagree": 0}, "on_each_pair's_order": {"agree": 19, "disagree": 1, "too_close_to_tell": 1}, "mean_difference": -0.203, "mean_absolute_difference_as_percent_of_the_mean_size": 16.4, "mean_absolute_difference_in_changes_between_members_as_percent_of_their_mean_size": 27.5}, "RPBE against r²SCAN+rVV10": {"on_each_member's_sign": {"agree": 7, "disagree": 0}, "on_each_pair's_order": {"agree": 15, "disagree": 4, "too_close_to_tell": 2}, "mean_difference": -0.507, "mean_absolute_difference_as_percent_of_the_mean_size": 41.1, "mean_absolute_difference_in_changes_between_members_as_percent_of_their_mean_size": 106.0}}}, {"quantity": "the saddle's energy from the gas, in eV", "methods_and_checks": ["Plane-wave PAW DFT on slabs in VASP 6.6.1, with no zero-point terms. A learned potential proposed the structures, r²SCAN+rVV10 converged them, and any other method is a single point on those. This sort of step hasn't been checked against measurements. Where 17 of our saddles' energies from the gas were set against experiments, mostly for small molecules on silicon and metals, r²SCAN+rVV10 was off by 0.38 eV on average (70% of their mean size), and too low in 16. On the same structures the error was 0.30 eV (55%) in rev-vdW-DF2, 0.28 eV (51%) in RPBE. These checks, and any counts of repeated searches, are from calculations in our DFT code, another code. On our DFT code's structures for 81 cases, VASP's barriers and energies differed from that code's by a mean 0.016 eV in r²SCAN+rVV10 (1.4% of their mean size), by 0.009 eV or less in HSE06-D3(BJ) and RPBE (under 1%), and by 0.031 eV in rev-vdW-DF2 (3%). In the 38 quickest of 64 cases that were repeated whole, r²SCAN+rVV10's values differed by a median 0.013 eV (1%). But three of those searches ended with another path or site, and had values up to fourfold, or 1.5 eV, apart. RPBE has no dispersion term, so can put a state that dispersion binds, as it does a large adsorbed molecule, far too high. The methods' agreement is therefore also counted without it."], "members": [{"member": "AcOH", "note": "Its own record lists a doubt. It lies at whichever site of one amorphous patch its own search chose, so a difference from another member can be that of their sites.", "r²SCAN+rVV10": -1.4, "HSE06-D3(BJ)": -1.2, "rev-vdW-DF2": -1.16, "RPBE": -0.03}, {"member": "EtOH", "note": "Its own record lists a doubt. It lies at whichever site of one amorphous patch its own search chose, so a difference from another member can be that of their sites.", "r²SCAN+rVV10": -0.48, "HSE06-D3(BJ)": -0.25, "rev-vdW-DF2": -0.32, "RPBE": 0.74}, {"member": "EtSH", "note": "It lies at whichever site of one amorphous patch its own search chose, so a difference from another member can be that of their sites.", "r²SCAN+rVV10": -0.62, "HSE06-D3(BJ)": -0.47, "rev-vdW-DF2": -0.42, "RPBE": 0.84}, {"member": "HCOOH", "note": "A path with no barrier was found."}, {"member": "H₂O₂", "note": "Its own record lists a doubt. It lies at whichever site of one amorphous patch its own search chose, so a difference from another member can be that of their sites.", "r²SCAN+rVV10": -0.71, "HSE06-D3(BJ)": -0.35, "rev-vdW-DF2": -0.53, "RPBE": 0.4}, {"member": "H₂S", "note": "Only a later part of the step has a saddle."}, {"member": "MeOH", "note": "Its own record lists a doubt. It lies at whichever site of one amorphous patch its own search chose, so a difference from another member can be that of their sites.", "r²SCAN+rVV10": -0.41, "HSE06-D3(BJ)": -0.12, "rev-vdW-DF2": -0.23, "RPBE": 0.69}, {"member": "NH₃", "note": "Its own record lists a doubt. It lies at whichever site of one amorphous patch its own search chose, so a difference from another member can be that of their sites.", "r²SCAN+rVV10": -0.3, "HSE06-D3(BJ)": -0.12, "rev-vdW-DF2": -0.16, "RPBE": 0.56}, {"member": "N₂H₄", "note": "Its own record lists a doubt. It lies at whichever site of one amorphous patch its own search chose, so a difference from another member can be that of their sites.", "r²SCAN+rVV10": -0.39, "HSE06-D3(BJ)": -0.12, "rev-vdW-DF2": -0.28, "RPBE": 0.69}, {"member": "aniline", "note": "Its own record lists a doubt. Its largest rise ends at a product far above its lowest. It lies at whichever site of one amorphous patch its own search chose, so a difference from another member can be that of their sites.", "r²SCAN+rVV10": -0.58, "HSE06-D3(BJ)": -0.53, "rev-vdW-DF2": -0.47, "RPBE": 0.98}], "agreement": {"margin": 0.03, "all methods but RPBE": {"on_each_member's_sign": {"agree": 8, "disagree": 0}, "on_each_pair's_order": {"agree": 22, "disagree": 3, "too_close_to_tell": 3}}, "all methods": {"on_each_member's_sign": {"agree": 0, "disagree": 7, "too_close_to_tell": 1}, "on_each_pair's_order": {"agree": 11, "disagree": 16, "too_close_to_tell": 1}}, "HSE06-D3(BJ) against r²SCAN+rVV10": {"on_each_member's_sign": {"agree": 8, "disagree": 0}, "on_each_pair's_order": {"agree": 22, "disagree": 3, "too_close_to_tell": 3}, "mean_difference": 0.216, "mean_absolute_difference_as_percent_of_the_mean_size": 35.4, "mean_absolute_difference_in_changes_between_members_as_percent_of_their_mean_size": 31.6}, "rev-vdW-DF2 against r²SCAN+rVV10": {"on_each_member's_sign": {"agree": 8, "disagree": 0}, "on_each_pair's_order": {"agree": 26, "disagree": 1, "too_close_to_tell": 1}, "mean_difference": 0.165, "mean_absolute_difference_as_percent_of_the_mean_size": 27.0, "mean_absolute_difference_in_changes_between_members_as_percent_of_their_mean_size": 15.0}, "RPBE against r²SCAN+rVV10": {"on_each_member's_sign": {"agree": 0, "disagree": 7, "too_close_to_tell": 1}, "on_each_pair's_order": {"agree": 14, "disagree": 13, "too_close_to_tell": 1}, "mean_difference": 1.22, "mean_absolute_difference_as_percent_of_the_mean_size": 199.6, "mean_absolute_difference_in_changes_between_members_as_percent_of_their_mean_size": 77.0}}}, {"quantity": "the adsorption energy, in eV", "methods_and_checks": ["Plane-wave PAW DFT on slabs in VASP 6.6.1, with no zero-point terms. A learned potential proposed the structures, r²SCAN+rVV10 converged them, and any other method is a single point on those. This sort of step hasn't been checked against measurements. Where 17 of our saddles' energies from the gas were set against experiments, mostly for small molecules on silicon and metals, r²SCAN+rVV10 was off by 0.38 eV on average (70% of their mean size), and too low in 16. On the same structures the error was 0.30 eV (55%) in rev-vdW-DF2, 0.28 eV (51%) in RPBE. These checks, and any counts of repeated searches, are from calculations in our DFT code, another code. On our DFT code's structures for 81 cases, VASP's barriers and energies differed from that code's by a mean 0.016 eV in r²SCAN+rVV10 (1.4% of their mean size), by 0.009 eV or less in HSE06-D3(BJ) and RPBE (under 1%), and by 0.031 eV in rev-vdW-DF2 (3%). In the 38 quickest of 64 cases that were repeated whole, r²SCAN+rVV10's values differed by a median 0.013 eV (1%). But three of those searches ended with another path or site, and had values up to fourfold, or 1.5 eV, apart. RPBE has no dispersion term, so can put a state that dispersion binds, as it does a large adsorbed molecule, far too high. The methods' agreement is therefore also counted without it."], "members": [{"member": "AcOH", "note": "Its own record lists a doubt. It lies at whichever site of one amorphous patch its own search chose, so a difference from another member can be that of their sites.", "r²SCAN+rVV10": -1.42, "HSE06-D3(BJ)": -1.23, "rev-vdW-DF2": -1.18, "RPBE": -0.09}, {"member": "EtOH", "note": "Its own record lists a doubt. It lies at whichever site of one amorphous patch its own search chose, so a difference from another member can be that of their sites.", "r²SCAN+rVV10": -1.18, "HSE06-D3(BJ)": -1.0, "rev-vdW-DF2": -0.92, "RPBE": 0.29}, {"member": "EtSH", "note": "It lies at whichever site of one amorphous patch its own search chose, so a difference from another member can be that of their sites.", "r²SCAN+rVV10": -0.84, "HSE06-D3(BJ)": -0.76, "rev-vdW-DF2": -0.68, "RPBE": 0.38}, {"member": "HCOOH", "note": "Its own record lists a doubt. It lies at whichever site of one amorphous patch its own search chose, so a difference from another member can be that of their sites.", "r²SCAN+rVV10": -1.06, "HSE06-D3(BJ)": -0.97, "rev-vdW-DF2": -0.95, "RPBE": -0.41}, {"member": "H₂O₂", "note": "Its own record lists a doubt. It lies at whichever site of one amorphous patch its own search chose, so a difference from another member can be that of their sites.", "r²SCAN+rVV10": -1.37, "HSE06-D3(BJ)": -1.1, "rev-vdW-DF2": -1.11, "RPBE": -0.07}, {"member": "H₂S", "note": "Its own record lists a doubt. Its path starts with one bond already parted, for which no saddle was located. Its barrier is out of a deeper well, in which a bond has already changed. It lies at whichever site of one amorphous patch its own search chose, so a difference from another member can be that of their sites.", "r²SCAN+rVV10": -0.65, "HSE06-D3(BJ)": -0.63, "rev-vdW-DF2": -0.53, "RPBE": 0.24}, {"member": "MeOH", "note": "Its own record lists a doubt. It lies at whichever site of one amorphous patch its own search chose, so a difference from another member can be that of their sites.", "r²SCAN+rVV10": -1.05, "HSE06-D3(BJ)": -0.9, "rev-vdW-DF2": -0.89, "RPBE": -0.19}, {"member": "NH₃", "note": "Its own record lists a doubt. It lies at whichever site of one amorphous patch its own search chose, so a difference from another member can be that of their sites.", "r²SCAN+rVV10": -1.06, "HSE06-D3(BJ)": -0.95, "rev-vdW-DF2": -0.94, "RPBE": -0.42}, {"member": "N₂H₄", "note": "Its own record lists a doubt. It lies at whichever site of one amorphous patch its own search chose, so a difference from another member can be that of their sites.", "r²SCAN+rVV10": -1.45, "HSE06-D3(BJ)": -1.25, "rev-vdW-DF2": -1.22, "RPBE": -0.18}, {"member": "aniline", "note": "Its own record lists a doubt. Its largest rise ends at a product far above its lowest. It lies at whichever site of one amorphous patch its own search chose, so a difference from another member can be that of their sites.", "r²SCAN+rVV10": -1.32, "HSE06-D3(BJ)": -1.21, "rev-vdW-DF2": -1.04, "RPBE": 0.31}], "agreement": {"margin": 0.03, "all methods but RPBE": {"on_each_member's_sign": {"agree": 10, "disagree": 0}, "on_each_pair's_order": {"agree": 36, "disagree": 1, "too_close_to_tell": 8}}, "all methods": {"on_each_member's_sign": {"agree": 6, "disagree": 4}, "on_each_pair's_order": {"agree": 19, "disagree": 18, "too_close_to_tell": 8}}, "HSE06-D3(BJ) against r²SCAN+rVV10": {"on_each_member's_sign": {"agree": 10, "disagree": 0}, "on_each_pair's_order": {"agree": 38, "disagree": 1, "too_close_to_tell": 6}, "mean_difference": 0.14, "mean_absolute_difference_as_percent_of_the_mean_size": 12.3, "mean_absolute_difference_in_changes_between_members_as_percent_of_their_mean_size": 27.9}, "rev-vdW-DF2 against r²SCAN+rVV10": {"on_each_member's_sign": {"agree": 10, "disagree": 0}, "on_each_pair's_order": {"agree": 38, "disagree": 0, "too_close_to_tell": 7}, "mean_difference": 0.194, "mean_absolute_difference_as_percent_of_the_mean_size": 17.0, "mean_absolute_difference_in_changes_between_members_as_percent_of_their_mean_size": 25.6}, "RPBE against r²SCAN+rVV10": {"on_each_member's_sign": {"agree": 6, "disagree": 4}, "on_each_pair's_order": {"agree": 21, "disagree": 17, "too_close_to_tell": 7}, "mean_difference": 1.13, "mean_absolute_difference_as_percent_of_the_mean_size": 98.8, "mean_absolute_difference_in_changes_between_members_as_percent_of_their_mean_size": 132.8}}}, {"quantity": "the reaction energy, in eV", "methods_and_checks": ["Plane-wave PAW DFT on slabs in VASP 6.6.1, with no zero-point terms. A learned potential proposed the structures, r²SCAN+rVV10 converged them, and any other method is a single point on those. This sort of step hasn't been checked against measurements. Where 17 of our saddles' energies from the gas were set against experiments, mostly for small molecules on silicon and metals, r²SCAN+rVV10 was off by 0.38 eV on average (70% of their mean size), and too low in 16. On the same structures the error was 0.30 eV (55%) in rev-vdW-DF2, 0.28 eV (51%) in RPBE. These checks, and any counts of repeated searches, are from calculations in our DFT code, another code. On our DFT code's structures for 81 cases, VASP's barriers and energies differed from that code's by a mean 0.016 eV in r²SCAN+rVV10 (1.4% of their mean size), by 0.009 eV or less in HSE06-D3(BJ) and RPBE (under 1%), and by 0.031 eV in rev-vdW-DF2 (3%). In the 38 quickest of 64 cases that were repeated whole, r²SCAN+rVV10's values differed by a median 0.013 eV (1%). But three of those searches ended with another path or site, and had values up to fourfold, or 1.5 eV, apart. RPBE has no dispersion term, so can put a state that dispersion binds, as it does a large adsorbed molecule, far too high. The methods' agreement is therefore also counted without it."], "members": [{"member": "AcOH", "note": "Its own record lists a doubt. In RPBE another of its products lies lower. It lies at whichever site of one amorphous patch its own search chose, so a difference from another member can be that of their sites.", "r²SCAN+rVV10": -0.64, "HSE06-D3(BJ)": -0.56, "rev-vdW-DF2": -0.54, "RPBE": -0.13}, {"member": "EtOH", "note": "Its own record lists a doubt. It lies at whichever site of one amorphous patch its own search chose, so a difference from another member can be that of their sites.", "r²SCAN+rVV10": -0.17, "HSE06-D3(BJ)": -0.18, "rev-vdW-DF2": -0.12, "RPBE": 0.39}, {"member": "EtSH", "note": "It lies at whichever site of one amorphous patch its own search chose, so a difference from another member can be that of their sites.", "r²SCAN+rVV10": -0.64, "HSE06-D3(BJ)": -0.77, "rev-vdW-DF2": -0.62, "RPBE": -0.09}, {"member": "HCOOH", "note": "Its own record lists a doubt. It lies at whichever site of one amorphous patch its own search chose, so a difference from another member can be that of their sites.", "r²SCAN+rVV10": -0.52, "HSE06-D3(BJ)": -0.52, "rev-vdW-DF2": -0.48, "RPBE": -0.33}, {"member": "H₂O₂", "note": "Its own record lists a doubt. It lies at whichever site of one amorphous patch its own search chose, so a difference from another member can be that of their sites.", "r²SCAN+rVV10": -0.25, "HSE06-D3(BJ)": -0.1, "rev-vdW-DF2": -0.24, "RPBE": -0.03}, {"member": "H₂S", "note": "Its own record lists a doubt. Its barrier is out of a deeper well, in which a bond has already changed. It lies at whichever site of one amorphous patch its own search chose, so a difference from another member can be that of their sites.", "r²SCAN+rVV10": -0.51, "HSE06-D3(BJ)": -0.61, "rev-vdW-DF2": -0.51, "RPBE": -0.44}, {"member": "MeOH", "note": "Its own record lists a doubt. It lies at whichever site of one amorphous patch its own search chose, so a difference from another member can be that of their sites.", "r²SCAN+rVV10": -0.04, "HSE06-D3(BJ)": -0.05, "rev-vdW-DF2": -0.05, "RPBE": 0.16}, {"member": "NH₃", "note": "Its own record lists a doubt. It lies at whichever site of one amorphous patch its own search chose, so a difference from another member can be that of their sites.", "r²SCAN+rVV10": 0.3, "HSE06-D3(BJ)": 0.25, "rev-vdW-DF2": 0.26, "RPBE": 0.27}, {"member": "N₂H₄", "note": "Its own record lists a doubt. It lies at whichever site of one amorphous patch its own search chose, so a difference from another member can be that of their sites.", "r²SCAN+rVV10": -0.21, "HSE06-D3(BJ)": -0.14, "rev-vdW-DF2": -0.2, "RPBE": 0.17}, {"member": "aniline", "note": "Its own record lists a doubt. Its largest rise ends at a product far above its lowest. It lies at whichever site of one amorphous patch its own search chose, so a difference from another member can be that of their sites.", "r²SCAN+rVV10": -0.33, "HSE06-D3(BJ)": -0.47, "rev-vdW-DF2": -0.28, "RPBE": 0.36}], "agreement": {"margin": 0.03, "all methods but RPBE": {"on_each_member's_sign": {"agree": 10, "disagree": 0}, "on_each_pair's_order": {"agree": 39, "disagree": 4, "too_close_to_tell": 2}}, "all methods": {"on_each_member's_sign": {"agree": 5, "disagree": 4, "too_close_to_tell": 1}, "on_each_pair's_order": {"agree": 28, "disagree": 14, "too_close_to_tell": 3}}, "HSE06-D3(BJ) against r²SCAN+rVV10": {"on_each_member's_sign": {"agree": 10, "disagree": 0}, "on_each_pair's_order": {"agree": 39, "disagree": 4, "too_close_to_tell": 2}, "mean_difference": -0.014, "mean_absolute_difference_as_percent_of_the_mean_size": 20.5, "mean_absolute_difference_in_changes_between_members_as_percent_of_their_mean_size": 33.0}, "rev-vdW-DF2 against r²SCAN+rVV10": {"on_each_member's_sign": {"agree": 10, "disagree": 0}, "on_each_pair's_order": {"agree": 42, "disagree": 0, "too_close_to_tell": 3}, "mean_difference": 0.023, "mean_absolute_difference_as_percent_of_the_mean_size": 9.1, "mean_absolute_difference_in_changes_between_members_as_percent_of_their_mean_size": 13.2}, "RPBE against r²SCAN+rVV10": {"on_each_member's_sign": {"agree": 5, "disagree": 4, "too_close_to_tell": 1}, "on_each_pair's_order": {"agree": 31, "disagree": 10, "too_close_to_tell": 4}, "mean_difference": 0.334, "mean_absolute_difference_as_percent_of_the_mean_size": 94.2, "mean_absolute_difference_in_changes_between_members_as_percent_of_their_mean_size": 83.2}}}]}